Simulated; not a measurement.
{"formula": "CaTi2O4", "space_group": "Pmmn", "property": "refractive index and optical absorption", "method": {"name": "r²SCAN+U by independent particles, moved to HSE06's gap, without excitons, local fields, phonons or spin–orbit coupling", "program": "dft", "known_error": "We have no test on magnets, and in our tests on 54 other crystals with direct gaps over 1.2 eV, it missed the refractive index measured below the gap by 3% on average."}, "notes": ["In a magnet one shift for all transitions is crude, and those within an ion's own shell, which colour many such crystals, are missing.", "HSE06 can hold up moments and open a false gap in a compound that is really a metal, as many with one d electron or a mixed valence are.", "The onsets share the error of HSE06's gap. In our tests on seven magnetic oxides of Ti or V, HSE06's gap was 0.9 to 2.2 eV wider than the measured one.", "The remaining notes are on the crystal's structure and ground state.", "r²SCAN+U can choose the wrong magnetic order, or give one to a crystal that really has none.", "A U can give moments to a compound with one d electron that really has none, as it does the metal SrVO₃, and VO₂, whose ions really pair."], "values": {"refractive_index_at_long_wavelengths": 2.14, "electronic_permittivity": 4.57, "refractive_index_at_589_nm": 2.38, "refractive_index_at_589_nm_by_polarisation": {"along a": 2.43, "along b": 2.06, "along c": 2.6}, "birefringence_at_long_wavelengths": 0.258, "birefringence_at_589_nm": 0.538, "abbe_number": null, "onset_of_direct_absorption_at_1_per_μm_eV": 2.29, "onset_above_band_gap_eV": 0.2, "onset_of_direct_absorption_at_10_per_μm_eV": 2.57, "direct_absorption_at_589_nm_per_μm": 0, "efficiency_of_an_ideal_solar_cell_0.5_μm_thick_by_direct_absorption_percent": 15.5}, "structure": {"origin_choice": 2, "cell": {"a": 6.039, "b": 11.077, "c": 5.236}, "sites": [["Ca", "2a", 0.25, 0.25, 0.1575], ["Ca", "2b", 0.25, 0.75, 0.4801], ["Ti", "4c", 0, 0, 0], ["Ti", "4e", 0.25, 0.0154, 0.5191], ["O", "4e", 0.25, 0.1033, 0.8403], ["O", "4e", 0.25, 0.5848, 0.181], ["O", "8g", 0.0043, 0.6053, 0.6677]], "relaxed_in": "r²SCAN+U (U = 1.4 eV on Ti)", "starting_structure": "a calculated one from the Alexandria database"}, "ground_state": {"method": "r²SCAN+U", "program": "dft", "energy_above_hull_meV_per_atom": 55, "magnetic_order": "antiferromagnetic"}, "notes_on_the_results": {"notes": ["Every transition is moved up by 0.91 eV, which makes the least direct gap 2.21 eV, as in HSE06. The band gap in HSE06 is 2.09 eV, and without phonons nothing is absorbed between the two.", "The transition across r²SCAN+U's least direct gap is forbidden or nearly so: its Kane energy 2|p|²/m is under 0.01 eV. No transition at that point up to 3.0 eV higher has a mean Kane energy of 1 eV.", "Some polarisation reaches 1 per μm at 2.25 eV, and at 2.53 eV all of them do, a spread of 0.28 eV. By axis, it is first reached at 2.25 eV along a, 2.53 eV along b and 2.29 eV along c.", "Up to 9 eV, the mean ε₂, smoothed, has peaks of 3.6 at 2.9 eV, 1.3 at 4.4 eV and 3.5 at 6.5 eV.", "The mean index rises by 0.2783 from 656 to 486 nm, for an Abbe number of 5.0, which doesn't count, since the crystal absorbs at or near those wavelengths.", "Sunlight (AM1.5G) offers 12.7 mA/cm² above the band gap of 2.09 eV, of which a film 500 nm thick on a mirror, with no reflection at its front, absorbs 9.5 by direct transitions. With only the radiative loss of a perfect absorber with that gap, a film's efficiency would be 15.5%.", "The remaining notes are on the crystal's structure and ground state.", "The crystal lies 55 meV per atom above another structure of this formula, a measured one (COD 1008153) in space group Cmcm."]}, "run_times": {"this_property": ["HSE06 single point with band energies (56 atoms, 12 k-points, bands at 5 k-points, spin-polarised): 2.5 min on 32 vCPUs (AMD EPYC).", "r²SCAN+U single point with independent-particle optics, 2 runs (56 atoms, 54 k-points, spin-polarised): 2.2 min (1 k-point for the optics, 190 empty bands) and 83 min (275 empty bands) on 16 vCPUs (AMD EPYC).", "Together these used 24 vCPU-hours."]}}